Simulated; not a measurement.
{"formula": "Ba2CuWO6", "space_group": "I4/mmm", "property": "magnetic ordering temperature, exchange couplings and magnons", "method": {"name": "r²SCAN+U (U = 3 eV on Cu and 3 eV on W) fit to collinear orders' energies, with a classical Monte Carlo", "program": "The DFT code and UppASD 6.0.2", "known_error": "Our tests had too few crystals with such spins to give its error."}, "notes": ["The couplings are from the energies of collinear orders, with the relaxed crystal held. 14 runs were made, in cells of up to 40 atoms. The k-meshes have 16 to 36 points.", "Without a U, this fit gave KCuF₃ five times its measured temperature, so with spins on Cu its temperatures may be far too high.", "The Curie–Weiss temperature is much rougher than an ordering temperature, and can have the wrong sign where couplings compete.", "A coupling's neighbours are the number of such pairs that an atom of its first site has, on average.", "With the same couplings, quantum spins S would have mean-field and Curie–Weiss temperatures (S + 1)/S times as large as these classical ones.", "With a U the couplings and magnons may still be too strong. Classical spins order too low, which can hide that in the temperature.", "The values leave out spin–orbit coupling.", "The remaining notes are on the crystal's structure and ground state.", "A measured crystal that otherwise matches it is reported with a distortion to a lower symmetry, which the calculated one lacks.", "In our tests on ten oxides and oxychlorides of divalent Cu, the gap in r²SCAN with a U missed measured ones by 0.4 eV on average, and was from 1.0 too narrow to 0.4 too wide.", "r²SCAN+U can choose the wrong magnetic order, or give one to a crystal that really has none."], "caution": "Some of these results are doubtful; see the notes after them.", "values": {"neel_temperature_K": 37, "mean_field_temperature_K": 79, "curie_weiss_temperature_K": -79, "model_keeps_the_order": true, "magnon_bandwidth_meV": 41, "fastest_magnon_speed_km_per_s": 35, "mean_spins_with_what_they_induce_μB": {"Cu": 1.0}, "chief_couplings": [{"pair": "Cu–Cu", "distance_Å": 7.86, "neighbours": 4, "spins": "opposed", "J_meV": -5.13}]}, "structure": {"cell": {"a": 5.557, "c": 8.74}, "sites": [["Ba", "4d", 0, 0.5, 0.25], ["Cu", "2a", 0, 0, 0], ["W", "2b", 0, 0, 0.5], ["O", "4e", 0, 0, 0.2811], ["O", "8h", 0.2543, 0.2543, 0]], "relaxed_in": "r²SCAN+U (U = 3 eV on Cu and 3 eV on W)", "starting_structure": "a measured one from the Crystallography Open Database"}, "measured": ["The measured magnetic order is antiferromagnetic, in a columnar pattern, k = (0, 1/2, 1/2), at low temperature, for the crystal whose published structure has space group I4/m (quoted by Mustonen et al., arXiv:1812.05619, 2018).", "The measured Néel temperature is 28 K, by muon spin rotation, on a powder, for the crystal whose published structure has space group I4/m (quoted by Vasala et al., Physical Review B, 2014).", "A real order can be non-collinear, or repeat over a longer distance than any of the few arrangements that are calculated."], "ground_state": {"method": "r²SCAN+U", "program": "dft", "energy_above_hull_meV_per_atom": 4, "magnetic_order": "antiferromagnetic"}, "notes_on_the_results": {"notes": ["They are fitted to E = −Σ J e·e over pairs of unit vectors, so a positive J favours parallel spins. There are 4 couplings, out to 8.7 Å, which take in those of longer bonds. Of the couplings, 3 are too small to tell from none, and taken as none. The fit misses the energies by 0.13 meV per spin, where those energies span 21 meV per spin.", "All of one atom's couplings add up to: Cu +20.5 meV. In such a sum each counts as positive where it favours this order. In the model, parallel spins lie 21 meV per spin above this order, with the structure held.", "In the model this order is stable against every small turn, so no spiral, canting or other order lies lower.", "In one direction its order has next to no stiffness, since its layers or chains are hardly coupled or since couplings cancel, and a lone layer or chain of such spins never quite orders. So the Monte Carlo's figure is only an estimate: the temperature at which the order spreads across the finite sample that was simulated, or across one of its layers. Whether and where the real crystal orders would depend on its anisotropy and on quantum fluctuations, which are left out.", "The magnons are from linear spin-wave theory without anisotropy. The long waves' speed in the slowest direction couldn't be settled.", "The remaining notes are on the crystal's structure and ground state.", "The crystal's relaxation began in space group I4/m with 10 atoms in the primitive cell, and ended within 0.03 Å of the higher symmetry of space group I4/mmm."]}, "run_times": {"this_property": ["r²SCAN+U single point, 14 runs (spin-polarised): from 15 s (20 atoms, 36 k-points) to 45 s (40 atoms, 16 k-points) on 4 vCPUs (AMD EPYC), summing to 6.4 min.", "UppASD, classical Heisenberg Monte Carlo temperature scan with the model's ground state and spin waves (2 spins and 4 couplings per cell, supercells of some thousands of spins): 34 s on 16 vCPUs (AMD EPYC).", "Together these used 35 vCPU-minutes."]}}